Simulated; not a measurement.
{"formula": "MnCo2", "space_group": "I4/mmm", "property": "relaxed structure and formation energy", "method": {"name": "r²SCAN", "program": "dft", "known_error": "On magnetic metals in our tests, it missed measured formation enthalpies by 0.08 eV per atom and volumes by 2% on average. Its competing phases and elements may have used any of our builds. Put on one zero, their energies agreed within 0.13 meV per atom in nine of ten, but about one magnetic run in fifty ended in another state."}, "notes": ["A learned potential took the relaxation's first steps, and DFT finished it. No distortion of lower symmetry was looked for, except any that an order of spins or orbitals brings, so the crystal may be unstable against one.", "The hull is built from a list of measured and predicted phases of these elements, in the same method. Most of those were relaxed by a learned potential and then loosely by DFT, which in a few left the potential's cell as it was.", "In our tests the cohesive energies of 22 transition metals missed by 0.4 eV per atom on average, and a compound carries its elements' errors in proportion.", "The states at the Fermi level are averaged over about 0.1 eV.", "The formation energy is relative to antiferromagnetic δ-Mn (lower in r²SCAN than its usual form) and ferromagnetic fcc Co (lower in r²SCAN than its usual form).", "r²SCAN puts the magnetic metals Cr, Fe and Co too low in energy beside many of their compounds, so one that has been made can seem unstable, most of all where that element is among its competing phases. In our tests, the formation energies of CoSb, Co₂P, Zr₂Co, HfCo₂, FeGe, FeSi and Cr₃Si lay about 0.1 to 0.2 eV per atom above measured ones, but those of Pt's alloys with Cr or Fe (CrPt₃, FePt, FePt₃ and Fe₃Pt) lay about as far below.", "r²SCAN can give a metal moments that are too large, or that the real one lacks, and can choose the wrong order.", "r²SCAN's large moments on Mn made several metals' volumes over 5% too large in our tests."], "caution": "Some of these results are doubtful; see the notes after them.", "structure": {"cell": {"a": 2.853, "c": 8.674}, "sites": [["Mn", "2a", 0, 0, 0], ["Co", "4e", 0, 0, 0.3243]], "relaxed_in": "r²SCAN", "before_relaxation": {"source": "a calculated one from the Alexandria database", "space_group": "I4/mmm", "cell": {"a": 2.452, "c": 10.575}, "sites": [["Mn", "2a", 0, 0, 0], ["Co", "4e", 0, 0, 0.3341]]}}, "values": {"formation_energy_eV_per_atom": -0.138, "energy_above_hull_meV_per_atom": 13, "cohesive_energy_eV_per_atom": 4.37, "band_gap_eV": 0.0, "states_at_fermi_level_per_eV_per_atom": 0.34, "unenhanced_sommerfeld_coefficient_mJ_per_K2_per_mol_of_atoms": 0.8, "density_g_per_cm3": 8.13, "volume_Å3_per_atom": 11.76, "magnetic_order": "ferromagnetic", "kind_of_order_is_decided_in_this_method": true, "net_moment_μB_per_formula_unit": 7.11, "dimensions_of_bonding": 3, "is_polar": false, "nearest_neighbours_Å": {"Co–Co": 2.39, "Mn–Co": 2.53}, "neighbours": {"Mn": "10 Co (8 at 2.53 and 2 at 2.81 Å) and 4 Mn at 2.85 Å", "Co": "8 Co (4 at 2.39 and 4 at 2.85 Å) and 5 Mn (4 at 2.53 and 1 at 2.81 Å)"}, "lowest_mixture_of_other_formulas": [{"formula": "Mn2Co", "space_group": "I4/mmm", "share_of_atoms": 0.5, "formation_energy_eV_per_atom": -0.227, "structure_is_from": "our own calculations"}, {"formula": "Co", "share_of_atoms": 0.5}], "energy_above_that_mixture_meV_per_atom": -25}, "notes_on_the_results": {"notes": ["The crystal's relaxation moved far from the starting structure.", "The crystal lies 13 meV per atom above another structure of this formula, one from our own calculations in space group Cmmm. That structure has a formation energy of −0.151 eV per atom and 11.6 Å³ per atom, and is listed with 6 atoms in its primitive cell. On its own mesh of k-points, that structure's gap is zero in r²SCAN."]}, "run_times": {"relaxation_and_ground_state": ["The learned potential PET-OMat, first guess at the structure, which DFT may not use (3 atoms): 9 s on 4 vCPUs (AMD EPYC).", "r²SCAN single point, 19 runs (spin-polarised): from 7 s (3 atoms, 400 k-points) to 37 s (12 atoms, 288 k-points, light settings) on 4 vCPUs (Intel Xeon), summing to 4.6 min.", "r²SCAN single point, 2 runs (spin-polarised): 12 s (6 atoms, 1,152 k-points) and 42 s (12 atoms, 640 k-points) on 16 vCPUs (Intel Xeon).", "r²SCAN relaxation, 3 runs (spin-polarised): from 15 s (3 atoms, 972 k-points, 4 steps) to 36 s (6 atoms, 486 k-points, 9 steps) on 4 vCPUs (Intel Xeon), summing to 79 s.", "r²SCAN relaxation, 5 runs (spin-polarised): from 11 s (6 atoms, 525 k-points, 4 steps) to 24 s (12 atoms, 320 k-points, 7 steps) on 16 vCPUs, summing to 81 s.", "r²SCAN single point with band energies (3 atoms, 6,561 k-points, bands at 544 k-points, spin-polarised): 11 s on 16 vCPUs (Intel Xeon).", "Together these used 63 vCPU-minutes."]}}